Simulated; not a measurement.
{"material": "MgRh on GaAs(001)", "family": "metallic compounds on III–V and II–VI semiconductors", "design": {"semiconductor": "GaAs", "face": "(001)", "contact": "MgRh"}, "name": "MgRh on GaAs(001)", "semiconductor": "GaAs", "semiconductor_face": "(001)", "contact": "MgRh", "contact_structure": "relaxed from COD 1539836", "contact_space_group": "Pm-3m", "spin": "none, so any magnetic order is left out", "terminating_element": null, "segregated_element": null, "method": "Periodic cells of alternating semiconductor and contact, each with two interfaces and its own orientation of the contact, which takes the strain. The learned potential PET-MAD chose each cell's endings and arrangement. Our DFT code then relaxed all but the semiconductor's middle in r²SCAN (PAW, 480 eV). A barrier joins r²SCAN's Fermi level to the bulk's HSE06 band edges through the electrostatic potential in that middle, with spin–orbit coupling in the valence edge. It and the interface energy are means of the cell's two interfaces. The interface energy is against the bulk semiconductor and the strained contact, whose strain energy is the learned potential's, at the chemical potentials given, which are in the middle of any range that is left free, and against the pure element for any added atoms. That with no reservoir has each cell at the potentials that favour it least, of those that the two crystals allow. A relaxation has settled once its forces are under 0.12 eV/Å and the next step promises under 0.03 eV, or once they are under 0.35 eV/Å and two steps have gained under 0.03 eV.", "check_against_measurements": {"summary": "This method failed its comparison with measurements on such contacts. Against 47 published barriers of cleanly laid contacts on III–V crystals, nearly all pure metals and two on an antimony-covered face, it was 0.30 eV off (root mean square), and 0.19 eV too low on average. The difference between two contacts on one crystal was 0.22 eV off, which is worse than the 0.17 eV of predicting none, though the difference between two semiconductors under one metal did beat that. These compounds, the ordered alloys and interface energies are unchecked. So these values are this method's, and aren't known to be a real contact's.", "properties": {}}, "notes": ["arsenic's chemical potential is against its layers as r²SCAN relaxed them, which lie much further apart than in grey arsenic", "every interface is clean and at 0 K; the search lets the outer 3 to 4 Å of each crystal mix, which for a reactive metal can take up most or all of the contact, as that may be only 11 Å thick", "the search is short and can miss the lowest arrangement, and the barriers have no image lowering or band bending", "the k-mesh is shifted to leave out the zone's centre, so states at a band's very edge aren't sampled; a negative barrier means that the Fermi level lies in the band, and its size is rough", "VASP supplied the band edges' small steps from the k-mesh to the true extrema, and the spin–orbit shift"], "caution": "Some of these results are doubtful; see the notes after them.", "electron_barrier_eV": 0.76, "hole_barrier_eV": 0.46, "hse06_band_gap_eV": 1.23, "interface_energy_J_per_m2": 0.36, "interface_energy_with_no_reservoir_J_per_m2": 0.71, "values_are": "means over the cells", "cells_without_a_result": 0, "barrier_standard_error_eV": 0.07, "barrier_standard_error_is": "from these cells' scatter", "chemical_potentials_against_the_elements_eV": {"Ga": -0.45, "As": -0.45, "Mg": -0.47, "Rh": -0.47}, "cells": [{"contact_face": "(100)", "contact_strains_percent": [-3.3, -3.3], "area_angstrom2": 80.4, "formula": "As45Ga40Mg40Rh45", "electron_barrier_eV": 0.63, "hole_barrier_eV": 0.59, "interface_energy_J_per_m2": 0.27, "rough_electron_barriers_at_the_semiconductors_upper_and_lower_faces_from_the_field_in_its_middle_eV": [0.57, 0.69], "depth_of_the_deepest_atom_whose_bonding_differs_from_the_bulks_angstrom": 4.4, "k_mesh": [4, 4, 1], "largest_force_eV_per_angstrom": 0.062, "relaxation_settled": true, "thickest_mixed_layer_angstrom": 2.5, "contact_atoms": 85, "contact_atoms_over_3.6_angstrom_from_the_semiconductors": 48, "structure_from_the_learned_potential": {"lattice_angstrom": [[4.01, 8.019, 0.0], [-8.019, 4.01, 0.0], [-1.742, 5.864, 38.536]], "species": ["Rh", "Rh", "Rh", "Rh", "Rh", "Rh", "Rh", "Rh", "Rh", "Mg", "Mg", "Mg", "Mg", "Mg", "Mg", "Mg", "Mg", "Mg", "Rh", "Rh", "Rh", "Rh", "Rh", "Rh", "Rh", "Rh", "Rh", "As", "As", "As", "As", "Ga", "As", "Mg", "Ga", "Mg", "Ga", "Ga", "Ga", "As", "As", "As", "As", "As", "Ga", "Ga", "Ga", "Ga", "Ga", "As", "As", "As", "As", "As", "Ga", "Ga", "Ga", "Ga", "Ga", "As", "As", "As", "As", "As", "Ga", "Ga", "Ga", "Ga", "Ga", "As", "As", "As", "As", "As", "Ga", "Ga", "Ga", "Ga", "Ga", "As", "As", "As", "As", "As", "Ga", "Ga", "Ga", "Ga", "Ga", "As", "As", "As", "As", "As", "Ga", "Ga", "Ga", "Ga", "Ga", "As", "As", "As", "As", "As", "Mg", "Ga", "Ga", "Mg", "Ga", "Ga", "Ga", "As", "As", "As", "As", "As", "Rh", "Rh", "Rh", "Rh", "Rh", "Rh", "Rh", "Rh", "Rh", "Mg", "Mg", "Mg", "Mg", "Mg", "Mg", "Mg", "Mg", "Mg", "Rh", "Rh", "Rh", "Rh", "Rh", "Rh", "Rh", "Rh", "Rh", "Mg", "Mg", "Mg", "Mg", "Mg", "Mg", "Mg", "Mg", "Mg", "Rh", "Rh", "Rh", "Rh", "Rh", "Rh", "Rh", "Rh", "Rh", "Mg", "Mg", "Mg", "Mg", "Mg", "Mg", "Mg", "Mg", "Mg"], "cartesian_positions_angstrom": [[1.333, 3.021, -16.125], [-5.368, 3.025, -16.11], [-2.7, 8.349, -16.115], [2.654, 5.68, -16.105], [-1.333, 4.353, -16.106], [-4.026, 5.697, -16.103], [-2.67, 1.664, -16.094], [-0.004, 7.01, -16.088], [-0.01, 0.333, -16.082], [-0.694, 9.035, -14.618], [-3.344, 3.688, -14.59], [-0.65, 2.354, -14.567], [-3.368, 10.339, -14.557], [0.674, 5.002, -14.529], [-4.709, 7.697, -14.524], [-2.026, 6.352, -14.526], [-6.023, 5.05, -14.525], [2.0, 7.668, -14.476], [-0.085, 7.052, -12.819], [-5.354, 2.98, -12.835], [-2.718, 1.72, -12.834], [-1.32, 4.305, -12.789], [-2.687, 8.397, -12.766], [-4.019, 5.688, -12.788], [0.068, 0.329, -12.749], [2.654, 5.605, -12.568], [1.355, 3.023, -12.547], [-0.702, 2.246, -11.545], [-0.645, 9.015, -11.499], [-3.343, 10.393, -11.479], [0.471, 5.164, -11.466], [-3.35, 3.75, -11.517], [-4.531, 7.557, -11.393], [1.937, 7.785, -11.255], [-5.927, 4.931, -11.277], [-2.038, 6.327, -10.873], [2.276, 5.451, -9.775], [-1.946, 9.918, -9.416], [-1.742, 2.106, -9.333], [-5.928, 4.219, -8.714], [-2.026, 4.332, -8.601], [1.98, 7.835, -8.546], [-2.086, 7.727, -8.497], [-6.011, 7.581, -8.379], [-7.936, 4.032, -7.172], [-3.978, 4.092, -7.134], [0.004, 4.072, -7.089], [-0.098, 7.992, -7.091], [-4.039, 7.979, -7.015], [-4.015, 2.033, -5.739], [-4.009, 5.997, -5.609], [-3.987, 10.049, -5.704], [-0.016, 2.012, -5.705], [0.001, 6.031, -5.642], [2.005, 6.015, -4.253], [-2.005, 2.005, -4.253], [-2.005, 6.015, -4.253], [-2.005, 10.024, -4.253], [-6.015, 6.015, -4.253], [2.005, 8.019, -2.835], [-2.005, 4.01, -2.835], [-2.005, 8.019, -2.835], [-6.015, 4.01, -2.835], [2.005, 4.01, -2.835], [-4.01, 8.019, -1.418], [4.01, 8.019, -1.418], [0.0, 4.01, -1.418], [0.0, 8.019, -1.418], [-4.01, 4.01, -1.418], [-4.01, 10.024, 0.0], [0.0, 2.005, 0.0], [0.0, 6.015, 0.0], [-4.01, 2.005, 0.0], [-4.01, 6.015, 0.0], [-2.005, 6.015, 1.418], [-2.005, 10.024, 1.418], [-6.015, 6.015, 1.418], [2.005, 6.015, 1.418], [-2.005, 2.005, 1.418], [-2.005, 8.019, 2.835], [-6.015, 4.01, 2.835], [2.005, 4.01, 2.835], [2.005, 8.019, 2.835], [-2.005, 4.01, 2.835], [0.0, 4.01, 4.253], [0.0, 8.019, 4.253], [-4.01, 4.01, 4.253], [-4.01, 8.019, 4.253], [0.0, 0.0, 4.253], [-0.127, 6.021, 5.667], [-3.956, 2.019, 5.734], [-3.99, 6.0, 5.723], [-4.034, 9.998, 5.672], [0.03, 2.026, 5.613], [1.854, 5.929, 7.002], [-6.034, 6.108, 7.061], [-1.986, 10.152, 7.083], [-1.872, 2.017, 7.112], [-2.038, 6.005, 7.263], [2.351, 7.933, 8.35], [-6.026, 7.998, 8.527], [-6.354, 4.131, 8.559], [-1.818, 3.978, 8.721], [-2.027, 8.138, 8.739], [-4.155, 9.822, 9.072], [-4.124, 4.079, 9.414], [0.306, 8.152, 9.458], [-6.426, 6.949, 10.946], [-1.08, 4.15, 11.259], [-2.414, 8.19, 11.355], [-7.66, 4.287, 11.414], [-2.435, 1.533, 11.419], [-3.852, 5.575, 11.447], [-5.084, 9.51, 11.492], [-5.066, 2.845, 11.504], [0.212, 6.845, 11.524], [-0.428, 2.215, 12.666], [-1.794, 6.15, 12.653], [2.258, 7.544, 12.694], [0.909, 4.875, 12.696], [-3.072, 10.225, 12.701], [-4.42, 7.545, 12.74], [-3.092, 3.523, 12.768], [-0.403, 8.879, 12.801], [-5.717, 4.864, 12.8], [-6.436, 6.881, 14.494], [-2.436, 8.195, 14.516], [-1.074, 4.193, 14.517], [-7.775, 4.206, 14.525], [-2.398, 1.525, 14.542], [0.261, 6.85, 14.543], [-5.102, 9.547, 14.54], [-5.094, 2.875, 14.566], [-3.758, 5.534, 14.574], [-0.416, 8.868, 16.082], [-4.434, 7.542, 16.088], [-3.096, 10.211, 16.087], [-5.774, 4.878, 16.091], [-1.749, 6.197, 16.091], [-0.408, 2.196, 16.09], [0.921, 4.857, 16.092], [-3.078, 3.528, 16.1], [2.261, 7.536, 16.097], [-2.422, 8.206, 17.674], [0.254, 6.869, 17.682], [-5.094, 9.542, 17.685], [-3.76, 5.536, 17.68], [-1.08, 4.198, 17.685], [-6.428, 6.873, 17.686], [-5.095, 2.862, 17.675], [-2.42, 1.523, 17.682], [-7.766, 4.197, 17.684], [-3.088, 10.209, 19.26], [-0.418, 8.875, 19.256], [2.259, 7.536, 19.264], [-4.424, 7.537, 19.265], [-1.755, 6.202, 19.259], [0.923, 4.865, 19.266], [-5.76, 4.868, 19.261], [-3.091, 3.532, 19.258], [-0.412, 2.192, 19.26], [-2.42, 8.204, 20.842], [0.248, 6.872, 20.84], [-5.09, 9.543, 20.849], [-3.756, 5.534, 20.849], [-1.087, 4.2, 20.84], [-6.428, 6.869, 20.849], [-5.095, 2.866, 20.833], [-2.42, 1.527, 20.828], [-7.762, 4.197, 20.843]]}, "structure_relaxed_in_r2scan": {"lattice_angstrom": [[4.01, 8.019, 0.0], [-8.019, 4.01, 0.0], [-1.753, 5.855, 38.672]], "species": ["Rh", "Rh", "Rh", "Rh", "Rh", "Rh", "Rh", "Rh", "Rh", "Mg", "Mg", "Mg", "Mg", "Mg", "Mg", "Mg", "Mg", "Mg", "Rh", "Rh", "Rh", "Rh", "Rh", "Rh", "Rh", "Rh", "Rh", "As", "As", "As", "As", "Ga", "As", "Mg", "Ga", "Mg", "Ga", "Ga", "Ga", "As", "As", "As", "As", "As", "Ga", "Ga", "Ga", "Ga", "Ga", "As", "As", "As", "As", "As", "Ga", "Ga", "Ga", "Ga", "Ga", "As", "As", "As", "As", "As", "Ga", "Ga", "Ga", "Ga", "Ga", "As", "As", "As", "As", "As", "Ga", "Ga", "Ga", "Ga", "Ga", "As", "As", "As", "As", "As", "Ga", "Ga", "Ga", "Ga", "Ga", "As", "As", "As", "As", "As", "Ga", "Ga", "Ga", "Ga", "Ga", "As", "As", "As", "As", "As", "Mg", "Ga", "Ga", "Mg", "Ga", "Ga", "Ga", "As", "As", "As", "As", "As", "Rh", "Rh", "Rh", "Rh", "Rh", "Rh", "Rh", "Rh", "Rh", "Mg", "Mg", "Mg", "Mg", "Mg", "Mg", "Mg", "Mg", "Mg", "Rh", "Rh", "Rh", "Rh", "Rh", "Rh", "Rh", "Rh", "Rh", "Mg", "Mg", "Mg", "Mg", "Mg", "Mg", "Mg", "Mg", "Mg", "Rh", "Rh", "Rh", "Rh", "Rh", "Rh", "Rh", "Rh", "Rh", "Mg", "Mg", "Mg", "Mg", "Mg", "Mg", "Mg", "Mg", "Mg"], "cartesian_positions_angstrom": [[1.348, 3.029, -16.147], [-5.362, 3.041, -16.153], [-2.686, 8.351, -16.148], [2.661, 5.699, -16.138], [-1.325, 4.364, -16.134], [-4.015, 5.705, -16.132], [-2.653, 1.67, -16.137], [0.005, 7.02, -16.123], [-0.004, 0.337, -16.114], [-0.674, 9.052, -14.609], [-3.336, 3.689, -14.579], [-0.645, 2.358, -14.56], [-3.352, 10.349, -14.56], [0.682, 5.018, -14.532], [-4.692, 7.711, -14.533], [-2.015, 6.355, -14.52], [-6.008, 5.047, -14.527], [2.003, 7.688, -14.478], [-0.08, 7.07, -12.804], [-5.348, 2.981, -12.822], [-2.696, 1.734, -12.765], [-1.278, 4.311, -12.768], [-2.673, 8.402, -12.774], [-4.014, 5.719, -12.78], [0.077, 0.349, -12.754], [2.663, 5.623, -12.619], [1.363, 3.052, -12.572], [-0.653, 2.257, -11.51], [-0.641, 9.028, -11.459], [-3.352, 10.41, -11.484], [0.505, 5.193, -11.439], [-3.346, 3.778, -11.554], [-4.504, 7.588, -11.374], [1.958, 7.772, -11.243], [-5.922, 4.947, -11.295], [-2.025, 6.326, -10.856], [2.334, 5.438, -9.76], [-1.974, 9.903, -9.438], [-1.718, 2.093, -9.348], [-5.949, 4.191, -8.702], [-2.047, 4.309, -8.588], [1.988, 7.848, -8.508], [-2.105, 7.737, -8.468], [-6.032, 7.566, -8.363], [-7.927, 4.015, -7.154], [-4.0, 4.071, -7.135], [-0.001, 4.055, -7.079], [-0.105, 7.998, -7.082], [-4.062, 7.962, -7.001], [-4.018, 2.031, -5.716], [-4.013, 5.98, -5.602], [-3.995, 10.035, -5.687], [-0.019, 2.002, -5.688], [-0.004, 6.027, -5.638], [2.005, 6.015, -4.253], [-2.005, 2.005, -4.253], [-2.005, 6.015, -4.253], [-2.005, 10.024, -4.253], [-6.015, 6.015, -4.253], [2.005, 8.019, -2.835], [-2.005, 4.01, -2.835], [-2.005, 8.019, -2.835], [-6.015, 4.01, -2.835], [2.005, 4.01, -2.835], [-4.01, 8.019, -1.418], [4.01, 8.019, -1.418], [0.0, 4.01, -1.418], [0.0, 8.019, -1.418], [-4.01, 4.01, -1.418], [-4.01, 10.024, 0.0], [0.0, 2.005, 0.0], [0.0, 6.015, 0.0], [-4.01, 2.005, 0.0], [-4.01, 6.015, 0.0], [-2.005, 6.015, 1.418], [-2.005, 10.024, 1.418], [-6.015, 6.015, 1.418], [2.005, 6.015, 1.418], [-2.005, 2.005, 1.418], [-2.005, 8.019, 2.835], [-6.015, 4.01, 2.835], [2.005, 4.01, 2.835], [2.005, 8.019, 2.835], [-2.005, 4.01, 2.835], [0.0, 4.01, 4.253], [0.0, 8.019, 4.253], [-4.01, 4.01, 4.253], [-4.01, 8.019, 4.253], [0.0, 0.0, 4.253], [-0.128, 6.022, 5.652], [-3.95, 2.016, 5.704], [-3.982, 6.001, 5.704], [-4.026, 9.996, 5.656], [0.028, 2.027, 5.6], [1.861, 5.917, 6.978], [-6.028, 6.116, 7.037], [-1.967, 10.145, 7.059], [-1.878, 2.013, 7.094], [-2.036, 6.009, 7.26], [2.358, 7.928, 8.309], [-6.044, 8.001, 8.503], [-6.349, 4.121, 8.5], [-1.831, 3.972, 8.702], [-2.001, 8.139, 8.717], [-4.146, 9.812, 9.043], [-4.14, 4.079, 9.396], [0.326, 8.136, 9.443], [-6.425, 6.939, 10.935], [-1.081, 4.155, 11.248], [-2.422, 8.19, 11.36], [-7.678, 4.273, 11.404], [-2.43, 1.541, 11.402], [-3.836, 5.583, 11.401], [-5.076, 9.532, 11.439], [-5.084, 2.824, 11.471], [0.189, 6.842, 11.493], [-0.435, 2.214, 12.636], [-1.799, 6.146, 12.659], [2.241, 7.543, 12.692], [0.918, 4.888, 12.66], [-3.079, 10.222, 12.701], [-4.429, 7.544, 12.705], [-3.102, 3.529, 12.741], [-0.404, 8.876, 12.786], [-5.707, 4.862, 12.76], [-6.441, 6.876, 14.456], [-2.439, 8.193, 14.506], [-1.078, 4.192, 14.495], [-7.772, 4.208, 14.501], [-2.406, 1.53, 14.524], [0.257, 6.848, 14.528], [-5.103, 9.545, 14.515], [-5.091, 2.876, 14.549], [-3.762, 5.534, 14.555], [-0.422, 8.865, 16.093], [-4.442, 7.544, 16.096], [-3.093, 10.21, 16.09], [-5.783, 4.881, 16.101], [-1.747, 6.198, 16.099], [-0.407, 2.2, 16.097], [0.919, 4.848, 16.101], [-3.071, 3.529, 16.114], [2.261, 7.54, 16.095], [-2.426, 8.207, 17.703], [0.256, 6.87, 17.711], [-5.095, 9.546, 17.714], [-3.762, 5.536, 17.71], [-1.082, 4.199, 17.72], [-6.43, 6.871, 17.722], [-5.095, 2.862, 17.703], [-2.423, 1.519, 17.712], [-7.771, 4.194, 17.714], [-3.088, 10.211, 19.31], [-0.422, 8.874, 19.306], [2.257, 7.538, 19.321], [-4.424, 7.538, 19.316], [-1.756, 6.206, 19.31], [0.921, 4.867, 19.315], [-5.764, 4.866, 19.314], [-3.092, 3.531, 19.311], [-0.415, 2.191, 19.309], [-2.417, 8.205, 20.917], [0.244, 6.874, 20.911], [-5.091, 9.542, 20.92], [-3.758, 5.533, 20.915], [-1.089, 4.196, 20.911], [-6.431, 6.87, 20.921], [-5.096, 2.862, 20.907], [-2.424, 1.528, 20.902], [-7.764, 4.196, 20.913]]}}, {"contact_face": "(100)", "contact_strains_percent": [2.6, 2.6], "area_angstrom2": 80.4, "formula": "As35Ga37Mg36Rh32", "electron_barrier_eV": 0.97, "hole_barrier_eV": 0.26, "interface_energy_J_per_m2": 0.42, "rough_electron_barriers_at_the_semiconductors_upper_and_lower_faces_from_the_field_in_its_middle_eV": [1.09, 0.84], "k_mesh": [4, 4, 1], "largest_force_eV_per_angstrom": 0.023, "relaxation_settled": true, "thickest_mixed_layer_angstrom": 0.6, "contact_atoms": 68, "contact_atoms_over_3.6_angstrom_from_the_semiconductors": 38, "structure_from_the_learned_potential": {"lattice_angstrom": [[4.01, 8.019, 0.0], [-8.019, 4.01, 0.0], [3.169, 0.189, 33.824]], "species": ["Mg", "Mg", "Mg", "Mg", "Mg", "Mg", "Mg", "Mg", "Rh", "Rh", "Rh", "Rh", "Rh", "Rh", "Rh", "Rh", "Ga", "Ga", "Mg", "Mg", "Mg", "Mg", "Mg", "Mg", "Ga", "As", "As", "As", "As", "As", "Ga", "Ga", "Ga", "Ga", "Ga", "As", "As", "As", "As", "As", "Ga", "Ga", "Ga", "Ga", "Ga", "As", "As", "As", "As", "As", "Ga", "Ga", "Ga", "Ga", "Ga", "As", "As", "As", "As", "As", "Ga", "Ga", "Ga", "Ga", "Ga", "As", "As", "As", "As", "As", "Ga", "Ga", "Ga", "Ga", "Ga", "As", "As", "As", "As", "As", "Ga", "Ga", "Ga", "Ga", "Ga", "As", "As", "As", "As", "As", "Ga", "Ga", "Mg", "Mg", "Mg", "Mg", "Mg", "Mg", "Ga", "Ga", "Rh", "Rh", "Rh", "Rh", "Rh", "Rh", "Rh", "Rh", "Mg", "Mg", "Mg", "Mg", "Mg", "Mg", "Mg", "Mg", "Rh", "Rh", "Rh", "Rh", "Rh", "Rh", "Rh", "Rh", "Mg", "Mg", "Mg", "Mg", "Mg", "Mg", "Mg", "Mg", "Rh", "Rh", "Rh", "Rh", "Rh", "Rh", "Rh", "Rh"], "cartesian_positions_angstrom": [[0.51, 2.283, -13.988], [-2.515, 1.252, -13.962], [-0.504, 5.278, -13.899], [-3.555, 4.302, -13.886], [2.497, 6.294, -13.884], [-1.498, 8.311, -13.883], [-6.476, 3.331, -13.876], [-4.526, 7.312, -13.876], [-2.502, 6.278, -12.405], [-3.512, 9.373, -12.378], [-1.557, 3.209, -12.374], [0.516, 7.273, -12.326], [-0.527, 0.282, -12.324], [-4.417, 2.248, -12.316], [1.466, 4.308, -12.313], [-5.503, 5.385, -12.126], [0.372, 2.323, -11.29], [1.482, 9.25, -11.058], [-2.477, 11.217, -10.902], [-1.454, 8.3, -10.895], [-4.312, 7.484, -10.884], [-0.57, 5.232, -10.868], [-3.45, 4.248, -10.811], [2.456, 6.283, -10.716], [-5.835, 5.673, -9.58], [1.974, 8.06, -8.746], [-5.985, 8.003, -8.676], [-2.018, 4.804, -8.476], [-2.048, 7.351, -8.428], [-6.008, 3.632, -8.336], [0.07, 7.95, -7.192], [3.893, 8.077, -7.157], [0.027, 4.095, -7.126], [-4.063, 7.98, -7.071], [-3.978, 4.04, -7.004], [-3.978, 1.952, -5.715], [-4.04, 6.024, -5.601], [-4.031, 10.043, -5.711], [-0.018, 2.05, -5.72], [0.046, 6.039, -5.641], [2.005, 6.015, -4.253], [-2.005, 2.005, -4.253], [-2.005, 6.015, -4.253], [-2.005, 10.024, -4.253], [-6.015, 6.015, -4.253], [2.005, 8.019, -2.835], [-2.005, 4.01, -2.835], [-2.005, 8.019, -2.835], [-6.015, 4.01, -2.835], [2.005, 4.01, -2.835], [-4.01, 8.019, -1.418], [4.01, 8.019, -1.418], [0.0, 4.01, -1.418], [0.0, 8.019, -1.418], [-4.01, 4.01, -1.418], [-4.01, 10.024, 0.0], [0.0, 2.005, 0.0], [0.0, 6.015, 0.0], [-4.01, 2.005, 0.0], [-4.01, 6.015, 0.0], [-2.005, 6.015, 1.418], [-2.005, 10.024, 1.418], [-6.015, 6.015, 1.418], [2.005, 6.015, 1.418], [-2.005, 2.005, 1.418], [-2.005, 8.019, 2.835], [-6.015, 4.01, 2.835], [2.005, 4.01, 2.835], [2.005, 8.019, 2.835], [-2.005, 4.01, 2.835], [0.0, 4.01, 4.253], [0.0, 8.019, 4.253], [-4.01, 4.01, 4.253], [-4.01, 8.019, 4.253], [0.0, 0.0, 4.253], [-0.06, 5.994, 5.627], [-3.947, 2.028, 5.636], [-4.037, 6.012, 5.685], [-4.047, 10.027, 5.685], [0.017, 1.997, 5.697], [-1.956, 10.084, 7.001], [-2.042, 5.937, 7.103], [1.89, 5.951, 7.081], [-6.013, 6.008, 7.176], [-1.969, 2.068, 7.151], [-1.718, 8.031, 8.322], [1.754, 8.02, 8.475], [-1.925, 4.023, 8.607], [-5.861, 3.966, 8.635], [1.901, 4.019, 8.677], [-4.166, 11.324, 9.414], [-3.764, 8.484, 9.467], [-3.384, 3.528, 10.723], [-0.35, 4.436, 10.745], [-7.248, 5.535, 10.829], [-1.244, 7.516, 10.846], [-2.183, 10.473, 10.952], [2.417, 5.532, 10.971], [1.593, 8.468, 11.093], [-4.338, 6.442, 11.266], [3.668, 7.522, 12.177], [-3.408, 8.488, 12.215], [-1.346, 2.414, 12.282], [-2.337, 5.507, 12.345], [-0.255, 9.512, 12.362], [1.654, 3.436, 12.374], [-5.304, 4.514, 12.388], [0.586, 6.509, 12.398], [0.637, 1.448, 13.877], [-3.313, 3.484, 13.877], [2.671, 5.505, 13.884], [-1.388, 7.53, 13.886], [-0.357, 4.458, 13.879], [-2.366, 10.486, 13.886], [1.693, 8.479, 13.942], [-4.335, 6.505, 13.994], [-3.353, 8.514, 15.41], [-2.328, 5.484, 15.411], [0.642, 6.483, 15.399], [1.646, 3.483, 15.395], [-5.357, 4.464, 15.403], [-0.342, 9.504, 15.394], [-1.342, 2.477, 15.404], [3.674, 7.48, 15.404], [-4.359, 6.487, 16.912], [-3.347, 3.481, 16.91], [-0.342, 4.484, 16.913], [0.663, 1.47, 16.9], [-2.339, 10.495, 16.915], [-1.34, 7.504, 16.914], [1.654, 8.488, 16.916], [2.648, 5.482, 16.905], [-3.347, 8.503, 18.418], [-2.334, 5.493, 18.423], [0.656, 6.489, 18.428], [1.641, 3.487, 18.41], [-5.349, 4.46, 18.42], [-0.335, 9.504, 18.431], [-1.351, 2.478, 18.412], [3.66, 7.471, 18.409]]}, "structure_relaxed_in_r2scan": {"lattice_angstrom": [[4.01, 8.019, 0.0], [-8.019, 4.01, 0.0], [3.178, 0.192, 33.781]], "species": ["Mg", "Mg", "Mg", "Mg", "Mg", "Mg", "Mg", "Mg", "Rh", "Rh", "Rh", "Rh", "Rh", "Rh", "Rh", "Rh", "Ga", "Ga", "Mg", "Mg", "Mg", "Mg", "Mg", "Mg", "Ga", "As", "As", "As", "As", "As", "Ga", "Ga", "Ga", "Ga", "Ga", "As", "As", "As", "As", "As", "Ga", "Ga", "Ga", "Ga", "Ga", "As", "As", "As", "As", "As", "Ga", "Ga", "Ga", "Ga", "Ga", "As", "As", "As", "As", "As", "Ga", "Ga", "Ga", "Ga", "Ga", "As", "As", "As", "As", "As", "Ga", "Ga", "Ga", "Ga", "Ga", "As", "As", "As", "As", "As", "Ga", "Ga", "Ga", "Ga", "Ga", "As", "As", "As", "As", "As", "Ga", "Ga", "Mg", "Mg", "Mg", "Mg", "Mg", "Mg", "Ga", "Ga", "Rh", "Rh", "Rh", "Rh", "Rh", "Rh", "Rh", "Rh", "Mg", "Mg", "Mg", "Mg", "Mg", "Mg", "Mg", "Mg", "Rh", "Rh", "Rh", "Rh", "Rh", "Rh", "Rh", "Rh", "Mg", "Mg", "Mg", "Mg", "Mg", "Mg", "Mg", "Mg", "Rh", "Rh", "Rh", "Rh", "Rh", "Rh", "Rh", "Rh"], "cartesian_positions_angstrom": [[0.515, 2.272, -13.971], [-2.5, 1.243, -13.934], [-0.504, 5.267, -13.879], [-3.548, 4.298, -13.861], [2.501, 6.293, -13.874], [-1.486, 8.299, -13.866], [-6.467, 3.335, -13.85], [-4.518, 7.298, -13.856], [-2.494, 6.268, -12.36], [-3.512, 9.378, -12.366], [-1.565, 3.216, -12.352], [0.532, 7.259, -12.301], [-0.523, 0.248, -12.286], [-4.408, 2.235, -12.296], [1.489, 4.316, -12.301], [-5.478, 5.382, -12.081], [0.368, 2.325, -11.304], [1.497, 9.246, -11.018], [-2.452, 11.192, -10.878], [-1.451, 8.291, -10.89], [-4.32, 7.494, -10.871], [-0.558, 5.21, -10.853], [-3.439, 4.217, -10.782], [2.466, 6.267, -10.671], [-5.85, 5.669, -9.586], [1.959, 8.104, -8.737], [-5.992, 7.989, -8.648], [-2.011, 4.811, -8.466], [-2.056, 7.332, -8.432], [-6.018, 3.636, -8.327], [0.051, 7.956, -7.19], [3.893, 8.068, -7.152], [0.015, 4.099, -7.11], [-4.066, 7.974, -7.066], [-3.99, 4.051, -7.006], [-3.983, 1.959, -5.713], [-4.039, 6.025, -5.602], [-4.03, 10.04, -5.705], [-0.019, 2.048, -5.716], [0.042, 6.048, -5.643], [2.005, 6.015, -4.253], [-2.005, 2.005, -4.253], [-2.005, 6.015, -4.253], [-2.005, 10.024, -4.253], [-6.015, 6.015, -4.253], [2.005, 8.019, -2.835], [-2.005, 4.01, -2.835], [-2.005, 8.019, -2.835], [-6.015, 4.01, -2.835], [2.005, 4.01, -2.835], [-4.01, 8.019, -1.418], [4.01, 8.019, -1.418], [0.0, 4.01, -1.418], [0.0, 8.019, -1.418], [-4.01, 4.01, -1.418], [-4.01, 10.024, 0.0], [0.0, 2.005, 0.0], [0.0, 6.015, 0.0], [-4.01, 2.005, 0.0], [-4.01, 6.015, 0.0], [-2.005, 6.015, 1.418], [-2.005, 10.024, 1.418], [-6.015, 6.015, 1.418], [2.005, 6.015, 1.418], [-2.005, 2.005, 1.418], [-2.005, 8.019, 2.835], [-6.015, 4.01, 2.835], [2.005, 4.01, 2.835], [2.005, 8.019, 2.835], [-2.005, 4.01, 2.835], [0.0, 4.01, 4.253], [0.0, 8.019, 4.253], [-4.01, 4.01, 4.253], [-4.01, 8.019, 4.253], [0.0, 0.0, 4.253], [-0.059, 5.996, 5.633], [-3.966, 2.03, 5.648], [-4.036, 6.012, 5.684], [-4.061, 10.029, 5.677], [-0.001, 2.0, 5.692], [-1.994, 10.064, 6.997], [-2.041, 5.931, 7.101], [1.902, 5.963, 7.079], [-6.026, 6.009, 7.141], [-1.984, 2.081, 7.146], [-1.726, 8.027, 8.325], [1.706, 8.033, 8.467], [-1.914, 4.024, 8.596], [-5.922, 3.961, 8.602], [1.942, 4.035, 8.656], [-4.218, 11.635, 9.522], [-3.749, 8.187, 9.563], [-3.366, 3.53, 10.711], [-0.329, 4.424, 10.719], [-7.099, 5.617, 10.894], [-1.2, 7.527, 10.841], [-2.159, 10.462, 10.884], [2.427, 5.54, 10.933], [1.545, 8.458, 11.086], [-4.335, 6.366, 11.335], [3.697, 7.54, 12.076], [-3.4, 8.491, 12.155], [-1.323, 2.409, 12.252], [-2.28, 5.486, 12.346], [-0.252, 9.535, 12.359], [1.686, 3.487, 12.418], [-5.275, 4.448, 12.431], [0.585, 6.483, 12.397], [0.655, 1.443, 13.88], [-3.273, 3.474, 13.884], [2.7, 5.52, 13.876], [-1.381, 7.536, 13.882], [-0.342, 4.442, 13.893], [-2.379, 10.463, 13.872], [1.716, 8.48, 13.924], [-4.314, 6.502, 14.01], [-3.343, 8.515, 15.412], [-2.31, 5.483, 15.417], [0.666, 6.49, 15.4], [1.664, 3.486, 15.405], [-5.343, 4.442, 15.401], [-0.332, 9.5, 15.389], [-1.32, 2.477, 15.419], [3.685, 7.47, 15.401], [-4.349, 6.48, 16.9], [-3.34, 3.475, 16.896], [-0.318, 4.493, 16.901], [0.686, 1.466, 16.885], [-2.32, 10.487, 16.901], [-1.323, 7.498, 16.9], [1.665, 8.489, 16.9], [2.66, 5.471, 16.897], [-3.327, 8.499, 18.398], [-2.318, 5.484, 18.394], [0.675, 6.494, 18.406], [1.646, 3.479, 18.383], [-5.334, 4.452, 18.392], [-0.316, 9.498, 18.407], [-1.341, 2.484, 18.382], [3.677, 7.468, 18.372]]}}, {"contact_face": "(110)", "contact_strains_percent": [2.6, -3.3], "area_angstrom2": 80.4, "formula": "As45Ga41Mg42Rh36", "electron_barrier_eV": 0.7, "hole_barrier_eV": 0.52, "interface_energy_J_per_m2": 0.49, "rough_electron_barriers_at_the_semiconductors_upper_and_lower_faces_from_the_field_in_its_middle_eV": [0.85, 0.56], "k_mesh": [4, 4, 1], "largest_force_eV_per_angstrom": 0.049, "relaxation_settled": true, "thickest_mixed_layer_angstrom": 2.1, "contact_atoms": 78, "contact_atoms_over_3.6_angstrom_from_the_semiconductors": 49, "structure_from_the_learned_potential": {"lattice_angstrom": [[4.01, 8.019, 0.0], [-8.019, 4.01, 0.0], [-2.42, 3.73, 39.237]], "species": ["Mg", "Mg", "Mg", "Mg", "Mg", "Rh", "Rh", "Mg", "Rh", "Rh", "Rh", "Rh", "As", "Rh", "Mg", "Mg", "Mg", "Mg", "Mg", "Mg", "Rh", "Mg", "As", "As", "As", "As", "As", "Ga", "Ga", "Ga", "Ga", "Ga", "As", "As", "As", "As", "As", "Ga", "Ga", "Ga", "Ga", "Ga", "As", "As", "As", "As", "As", "Ga", "Ga", "Ga", "Ga", "Ga", "As", "As", "As", "As", "As", "Ga", "Ga", "Ga", "Ga", "Ga", "As", "As", "As", "As", "As", "Ga", "Ga", "Ga", "Ga", "Ga", "As", "As", "As", "As", "As", "Ga", "Ga", "Ga", "Ga", "Ga", "As", "As", "As", "As", "As", "Ga", "Ga", "Ga", "Ga", "Ga", "As", "As", "As", "As", "As", "Ga", "Ga", "Ga", "Ga", "Ga", "Ga", "As", "As", "Mg", "Rh", "Mg", "Rh", "Rh", "Mg", "Mg", "Mg", "Rh", "As", "As", "Rh", "Rh", "Rh", "Rh", "Mg", "Rh", "Rh", "Mg", "Mg", "Mg", "Mg", "Mg", "Mg", "Mg", "Mg", "Mg", "Mg", "Mg", "Rh", "Rh", "Rh", "Rh", "Rh", "Rh", "Mg", "Mg", "Mg", "Mg", "Mg", "Mg", "Rh", "Rh", "Rh", "Rh", "Rh", "Rh", "Mg", "Mg", "Mg", "Mg", "Mg", "Mg", "Rh", "Rh", "Rh", "Rh", "Rh", "Rh"], "cartesian_positions_angstrom": [[-4.547, 3.134, -15.741], [-2.591, 7.27, -15.715], [-7.114, 4.545, -15.65], [-5.278, 8.501, -15.571], [0.116, 5.841, -15.54], [2.403, 7.292, -15.539], [0.462, 3.141, -15.512], [-1.912, 1.919, -15.482], [-2.932, 9.876, -15.546], [-0.226, 8.487, -15.525], [-4.776, 5.841, -15.474], [-2.205, 4.588, -15.305], [-4.325, 10.558, -13.722], [-0.338, 0.92, -13.45], [-1.554, 9.341, -13.461], [-6.097, 6.507, -13.392], [-0.698, 3.794, -13.269], [-1.875, 6.444, -13.239], [-3.84, 4.272, -13.223], [1.087, 8.029, -13.164], [-3.926, 8.145, -13.154], [-6.78, 3.837, -11.614], [0.078, 5.948, -11.591], [-4.032, 2.146, -11.506], [-4.028, 6.251, -11.482], [-0.036, 2.099, -11.324], [-3.92, 9.56, -11.151], [-1.903, 6.067, -10.052], [1.957, 5.956, -9.983], [-2.072, 2.033, -9.937], [-5.976, 6.172, -9.912], [-1.818, 9.856, -9.826], [1.985, 7.999, -8.579], [-2.028, 4.063, -8.575], [-6.008, 4.018, -8.581], [-1.934, 7.92, -8.428], [1.968, 4.058, -8.43], [-0.007, 0.009, -7.15], [-4.008, 4.027, -7.125], [-0.063, 3.997, -7.075], [-3.999, 8.027, -7.069], [0.06, 7.988, -7.04], [-4.003, 2.016, -5.689], [-4.014, 6.01, -5.676], [-4.003, 10.046, -5.69], [-0.011, 1.986, -5.686], [0.004, 5.989, -5.65], [2.005, 6.015, -4.253], [-2.005, 2.005, -4.253], [-2.005, 6.015, -4.253], [-2.005, 10.024, -4.253], [-6.015, 6.015, -4.253], [2.005, 8.019, -2.835], [-2.005, 4.01, -2.835], [-2.005, 8.019, -2.835], [-6.015, 4.01, -2.835], [2.005, 4.01, -2.835], [-4.01, 8.019, -1.418], [4.01, 8.019, -1.418], [0.0, 4.01, -1.418], [0.0, 8.019, -1.418], [-4.01, 4.01, -1.418], [-4.01, 10.024, 0.0], [0.0, 2.005, 0.0], [0.0, 6.015, 0.0], [-4.01, 2.005, 0.0], [-4.01, 6.015, 0.0], [-2.005, 6.015, 1.418], [-2.005, 10.024, 1.418], [-6.015, 6.015, 1.418], [2.005, 6.015, 1.418], [-2.005, 2.005, 1.418], [-2.005, 8.019, 2.835], [-6.015, 4.01, 2.835], [2.005, 4.01, 2.835], [2.005, 8.019, 2.835], [-2.005, 4.01, 2.835], [0.0, 4.01, 4.253], [0.0, 8.019, 4.253], [-4.01, 4.01, 4.253], [-4.01, 8.019, 4.253], [0.0, 0.0, 4.253], [-0.029, 6.017, 5.662], [-3.937, 2.006, 5.64], [-4.038, 6.027, 5.664], [-4.034, 10.018, 5.703], [-0.002, 1.987, 5.71], [-1.93, 10.002, 6.991], [-2.05, 5.997, 7.066], [-6.008, 6.046, 7.129], [1.934, 6.042, 7.127], [-1.994, 1.962, 7.169], [-5.861, 3.929, 8.434], [-1.944, 8.031, 8.439], [-1.933, 4.029, 8.535], [1.807, 4.054, 8.607], [1.841, 7.996, 8.644], [-4.023, 8.406, 9.603], [0.069, 0.089, 9.635], [-3.88, 4.11, 9.95], [-0.337, 7.614, 10.279], [-0.305, 4.758, 10.293], [0.687, 2.257, 10.681], [-4.291, 6.311, 10.862], [-3.978, 10.185, 11.304], [1.965, 7.839, 11.913], [-3.227, 4.778, 12.462], [-5.584, 3.301, 12.54], [-0.458, 3.408, 12.539], [-0.419, 8.789, 12.513], [1.999, 4.714, 12.644], [-0.745, 6.115, 12.682], [-3.136, 7.853, 12.693], [-5.794, 6.073, 12.692], [-2.726, 2.461, 12.816], [0.125, 0.952, 13.084], [-1.375, 1.601, 14.796], [-4.022, 2.884, 14.785], [0.736, 5.56, 14.808], [-1.973, 6.928, 14.832], [-4.296, 5.575, 14.854], [-4.642, 8.217, 14.891], [-6.625, 4.237, 14.927], [3.07, 6.85, 14.862], [-1.651, 4.294, 14.887], [-2.282, 9.556, 14.901], [0.365, 8.177, 14.895], [1.019, 2.955, 14.948], [-5.295, 3.557, 17.138], [-3.304, 7.579, 17.091], [0.02, 0.907, 17.094], [2.039, 4.907, 17.088], [-2.67, 2.244, 17.082], [-0.628, 6.245, 17.068], [-2.981, 4.912, 17.052], [-0.962, 8.914, 17.068], [-5.644, 6.225, 17.087], [-3.627, 10.262, 17.056], [-0.326, 3.573, 17.087], [1.722, 7.592, 17.036], [-2.306, 9.574, 19.266], [-4.296, 5.569, 19.26], [3.038, 6.904, 19.251], [1.043, 2.899, 19.256], [0.356, 8.244, 19.25], [-1.656, 4.253, 19.269], [-3.975, 2.891, 19.286], [-1.969, 6.913, 19.298], [-6.654, 4.233, 19.268], [-4.638, 8.239, 19.301], [-1.315, 1.574, 19.271], [0.7, 5.57, 19.284], [-3.31, 7.589, 21.544], [-5.34, 3.571, 21.44], [2.056, 4.902, 21.5], [0.042, 0.888, 21.436], [-0.616, 6.238, 21.504], [-2.662, 2.251, 21.475], [-0.975, 8.922, 21.495], [-2.993, 4.917, 21.481], [-3.636, 10.24, 21.447], [-5.607, 6.223, 21.435], [1.685, 7.604, 21.412], [-0.3, 3.558, 21.422]]}, "structure_relaxed_in_r2scan": {"lattice_angstrom": [[4.01, 8.019, 0.0], [-8.019, 4.01, 0.0], [-2.426, 3.72, 39.275]], "species": ["Mg", "Mg", "Mg", "Mg", "Mg", "Rh", "Rh", "Mg", "Rh", "Rh", "Rh", "Rh", "As", "Rh", "Mg", "Mg", "Mg", "Mg", "Mg", "Mg", "Rh", "Mg", "As", "As", "As", "As", "As", "Ga", "Ga", "Ga", "Ga", "Ga", "As", "As", "As", "As", "As", "Ga", "Ga", "Ga", "Ga", "Ga", "As", "As", "As", "As", "As", "Ga", "Ga", "Ga", "Ga", "Ga", "As", "As", "As", "As", "As", "Ga", "Ga", "Ga", "Ga", "Ga", "As", "As", "As", "As", "As", "Ga", "Ga", "Ga", "Ga", "Ga", "As", "As", "As", "As", "As", "Ga", "Ga", "Ga", "Ga", "Ga", "As", "As", "As", "As", "As", "Ga", "Ga", "Ga", "Ga", "Ga", "As", "As", "As", "As", "As", "Ga", "Ga", "Ga", "Ga", "Ga", "Ga", "As", "As", "Mg", "Rh", "Mg", "Rh", "Rh", "Mg", "Mg", "Mg", "Rh", "As", "As", "Rh", "Rh", "Rh", "Rh", "Mg", "Rh", "Rh", "Mg", "Mg", "Mg", "Mg", "Mg", "Mg", "Mg", "Mg", "Mg", "Mg", "Mg", "Rh", "Rh", "Rh", "Rh", "Rh", "Rh", "Mg", "Mg", "Mg", "Mg", "Mg", "Mg", "Rh", "Rh", "Rh", "Rh", "Rh", "Rh", "Mg", "Mg", "Mg", "Mg", "Mg", "Mg", "Rh", "Rh", "Rh", "Rh", "Rh", "Rh"], "cartesian_positions_angstrom": [[-4.549, 3.131, -15.748], [-2.576, 7.294, -15.726], [-7.104, 4.56, -15.658], [-5.275, 8.505, -15.58], [0.113, 5.844, -15.563], [2.402, 7.316, -15.562], [0.462, 3.162, -15.527], [-1.906, 1.926, -15.486], [-2.936, 9.894, -15.554], [-0.215, 8.487, -15.517], [-4.74, 5.849, -15.484], [-2.219, 4.598, -15.298], [-4.363, 10.546, -13.757], [-0.35, 0.894, -13.445], [-1.563, 9.342, -13.452], [-6.096, 6.5, -13.423], [-0.682, 3.808, -13.266], [-1.868, 6.441, -13.255], [-3.841, 4.269, -13.214], [1.072, 8.016, -13.141], [-3.938, 8.134, -13.145], [-6.792, 3.861, -11.61], [0.056, 5.932, -11.546], [-4.041, 2.136, -11.472], [-4.051, 6.237, -11.47], [-0.027, 2.134, -11.314], [-3.903, 9.582, -11.148], [-1.918, 6.057, -10.032], [1.969, 5.961, -9.984], [-2.064, 2.033, -9.94], [-5.985, 6.178, -9.898], [-1.822, 9.85, -9.813], [1.986, 8.002, -8.57], [-2.026, 4.055, -8.556], [-6.008, 4.019, -8.573], [-1.94, 7.916, -8.408], [1.974, 4.067, -8.419], [-0.007, 0.011, -7.148], [-4.007, 4.021, -7.118], [-0.057, 4.003, -7.072], [-4.0, 8.029, -7.062], [0.065, 7.983, -7.038], [-4.003, 2.013, -5.682], [-4.015, 6.009, -5.671], [-4.004, 10.051, -5.683], [-0.011, 1.989, -5.681], [0.005, 5.991, -5.639], [2.005, 6.015, -4.253], [-2.005, 2.005, -4.253], [-2.005, 6.015, -4.253], [-2.005, 10.024, -4.253], [-6.015, 6.015, -4.253], [2.005, 8.019, -2.835], [-2.005, 4.01, -2.835], [-2.005, 8.019, -2.835], [-6.015, 4.01, -2.835], [2.005, 4.01, -2.835], [-4.01, 8.019, -1.418], [4.01, 8.019, -1.418], [0.0, 4.01, -1.418], [0.0, 8.019, -1.418], [-4.01, 4.01, -1.418], [-4.01, 10.024, 0.0], [0.0, 2.005, 0.0], [0.0, 6.015, 0.0], [-4.01, 2.005, 0.0], [-4.01, 6.015, 0.0], [-2.005, 6.015, 1.418], [-2.005, 10.024, 1.418], [-6.015, 6.015, 1.418], [2.005, 6.015, 1.418], [-2.005, 2.005, 1.418], [-2.005, 8.019, 2.835], [-6.015, 4.01, 2.835], [2.005, 4.01, 2.835], [2.005, 8.019, 2.835], [-2.005, 4.01, 2.835], [0.0, 4.01, 4.253], [0.0, 8.019, 4.253], [-4.01, 4.01, 4.253], [-4.01, 8.019, 4.253], [0.0, 0.0, 4.253], [-0.032, 6.02, 5.653], [-3.934, 2.006, 5.628], [-4.032, 6.026, 5.659], [-4.023, 10.02, 5.693], [-0.002, 1.99, 5.7], [-1.921, 9.992, 6.985], [-2.048, 5.992, 7.076], [-6.004, 6.04, 7.12], [1.942, 6.055, 7.105], [-1.997, 1.976, 7.158], [-5.86, 3.924, 8.42], [-1.934, 8.034, 8.438], [-1.932, 4.024, 8.538], [1.807, 4.059, 8.568], [1.845, 8.007, 8.613], [-4.026, 8.408, 9.587], [0.075, 0.097, 9.63], [-3.892, 4.105, 9.967], [-0.296, 7.584, 10.268], [-0.254, 4.783, 10.257], [0.719, 2.273, 10.676], [-4.291, 6.331, 10.841], [-4.007, 10.191, 11.274], [1.977, 7.88, 11.901], [-3.269, 4.754, 12.449], [-5.608, 3.262, 12.499], [-0.479, 3.391, 12.515], [-0.414, 8.775, 12.518], [1.986, 4.717, 12.655], [-0.767, 6.088, 12.671], [-3.13, 7.842, 12.668], [-5.779, 6.074, 12.69], [-2.738, 2.459, 12.804], [0.152, 0.938, 13.094], [-1.38, 1.598, 14.782], [-4.039, 2.868, 14.774], [0.719, 5.554, 14.826], [-1.99, 6.921, 14.837], [-4.301, 5.559, 14.848], [-4.642, 8.216, 14.894], [-6.62, 4.218, 14.932], [3.056, 6.851, 14.87], [-1.669, 4.282, 14.865], [-2.278, 9.547, 14.889], [0.358, 8.168, 14.898], [1.007, 2.944, 14.93], [-5.284, 3.568, 17.129], [-3.294, 7.587, 17.105], [0.013, 0.918, 17.083], [2.04, 4.91, 17.095], [-2.659, 2.252, 17.068], [-0.636, 6.253, 17.08], [-2.975, 4.927, 17.053], [-0.954, 8.93, 17.074], [-5.637, 6.238, 17.099], [-3.623, 10.268, 17.045], [-0.327, 3.591, 17.092], [1.716, 7.587, 17.049], [-2.303, 9.579, 19.27], [-4.292, 5.566, 19.274], [3.042, 6.91, 19.257], [1.037, 2.9, 19.26], [0.354, 8.244, 19.264], [-1.659, 4.255, 19.28], [-3.977, 2.886, 19.284], [-1.972, 6.917, 19.32], [-6.657, 4.24, 19.267], [-4.638, 8.245, 19.306], [-1.319, 1.576, 19.281], [0.703, 5.571, 19.299], [-3.322, 7.586, 21.56], [-5.331, 3.573, 21.457], [2.056, 4.898, 21.51], [0.037, 0.893, 21.458], [-0.61, 6.232, 21.528], [-2.668, 2.253, 21.492], [-0.986, 8.918, 21.513], [-2.99, 4.919, 21.507], [-3.634, 10.244, 21.445], [-5.618, 6.223, 21.442], [1.685, 7.609, 21.427], [-0.302, 3.552, 21.433]]}}, {"contact_face": "(210)", "contact_strains_percent": [5.9, -5.2], "area_angstrom2": 64.3, "formula": "As35Ga32Mg26Rh27", "electron_barrier_eV": 0.74, "hole_barrier_eV": 0.48, "interface_energy_J_per_m2": 0.24, "rough_electron_barriers_at_the_semiconductors_upper_and_lower_faces_from_the_field_in_its_middle_eV": [0.69, 0.8], "k_mesh": [4, 4, 1], "largest_force_eV_per_angstrom": 0.053, "relaxation_settled": true, "thickest_mixed_layer_angstrom": 2.5, "contact_atoms": 53, "contact_atoms_over_3.6_angstrom_from_the_semiconductors": 26, "structure_from_the_learned_potential": {"lattice_angstrom": [[-8.019, 0.0, 0.0], [-4.01, -8.019, 0.0], [2.183, -0.74, 36.021]], "species": ["Mg", "Mg", "Mg", "Rh", "Rh", "Rh", "Mg", "Mg", "Mg", "Rh", "Rh", "Rh", "As", "Mg", "Mg", "As", "As", "Ga", "As", "Ga", "Ga", "Ga", "As", "As", "As", "As", "Ga", "Ga", "Ga", "Ga", "As", "As", "As", "As", "Ga", "Ga", "Ga", "Ga", "As", "As", "As", "As", "Ga", "Ga", "Ga", "Ga", "As", "As", "As", "As", "Ga", "Ga", "Ga", "Ga", "As", "As", "As", "As", "Ga", "Ga", "Ga", "Ga", "As", "As", "As", "As", "Ga", "Ga", "Ga", "Ga", "As", "As", "As", "As", "Ga", "Ga", "Ga", "Mg", "Ga", "As", "As", "Rh", "Rh", "Rh", "Mg", "Mg", "As", "Rh", "Rh", "Rh", "Mg", "Mg", "Mg", "Rh", "Rh", "Rh", "Mg", "Mg", "Mg", "Rh", "Rh", "Rh", "Mg", "Mg", "Mg", "Rh", "Rh", "Rh", "Mg", "Mg", "Mg", "Rh", "Rh", "Rh", "Mg", "Mg", "Mg", "Rh", "Rh", "Rh"], "cartesian_positions_angstrom": [[-7.177, -4.957, -15.109], [-5.859, -7.627, -15.012], [-8.547, -2.271, -14.999], [-9.818, -4.475, -14.34], [-3.218, -1.736, -14.285], [-8.486, -7.089, -14.262], [-11.179, -6.517, -13.638], [-4.54, -3.885, -13.601], [-5.884, -1.196, -13.483], [-5.96, -5.971, -12.831], [-7.38, -3.469, -12.782], [-0.473, -0.571, -12.77], [-8.611, -5.56, -12.452], [-1.906, -2.93, -12.369], [-3.136, -0.092, -12.187], [-4.128, -2.271, -11.159], [-4.431, -6.796, -11.158], [-5.912, -4.378, -10.982], [-7.899, -1.982, -10.947], [-10.161, -6.027, -10.229], [-2.045, -1.988, -9.579], [-5.955, -1.812, -9.471], [-6.029, -7.79, -8.649], [-10.057, -4.15, -8.538], [-6.02, -4.045, -8.522], [-9.958, -7.744, -8.401], [-4.092, -7.996, -7.146], [-8.056, -4.068, -7.104], [-4.007, -4.074, -7.082], [-7.898, -7.983, -7.067], [-4.025, -6.047, -5.649], [-8.003, -6.014, -5.631], [-8.02, -2.009, -5.725], [-4.009, -2.018, -5.7], [-6.015, -2.005, -4.253], [-2.005, -2.005, -4.253], [-6.015, -6.015, -4.253], [-10.024, -6.015, -4.253], [-6.015, 0.0, -2.835], [-2.005, 0.0, -2.835], [-6.015, -4.01, -2.835], [-2.005, -4.01, -2.835], [-4.01, -4.01, -1.418], [-8.019, -4.01, -1.418], [0.0, 0.0, -1.418], [-4.01, 0.0, -1.418], [-4.01, -2.005, 0.0], [-8.019, -2.005, 0.0], [-4.01, -6.015, 0.0], [-8.019, -6.015, 0.0], [-10.024, -6.015, 1.418], [-6.015, -6.015, 1.418], [-6.015, -2.005, 1.418], [-2.005, -2.005, 1.418], [-2.005, -4.01, 2.835], [-6.015, -4.01, 2.835], [-6.015, 0.0, 2.835], [-2.005, 0.0, 2.835], [-8.019, -8.019, 4.253], [-4.01, -8.019, 4.253], [-4.01, -4.01, 4.253], [-8.019, -4.01, 4.253], [-8.057, -6.042, 5.688], [-3.972, -6.023, 5.688], [-4.029, -1.999, 5.667], [-7.995, -1.981, 5.664], [-1.998, -2.004, 7.02], [-6.01, -6.102, 7.025], [-6.014, -1.93, 7.133], [-10.028, -6.04, 7.205], [-6.04, -4.054, 8.36], [-2.169, -0.072, 8.493], [-9.82, -3.947, 8.53], [-10.132, -7.977, 8.73], [-3.969, -3.851, 9.573], [-0.338, -0.626, 9.915], [-7.775, -3.701, 10.064], [-3.956, -0.045, 10.34], [-10.564, -7.794, 11.491], [-5.079, -2.572, 11.504], [-3.878, -5.299, 11.577], [-7.56, -2.034, 11.832], [-6.317, -4.701, 12.055], [-5.02, -7.353, 12.062], [-9.013, -4.184, 12.646], [-2.234, -1.583, 12.651], [-7.38, -6.765, 12.887], [-4.845, -0.694, 12.993], [-10.421, -6.222, 13.319], [-3.754, -3.6, 13.294], [-7.698, -0.419, 14.148], [-6.367, -3.054, 14.164], [-4.994, -5.737, 14.268], [-7.777, -5.26, 14.727], [-6.388, -7.923, 14.73], [-9.052, -2.575, 14.758], [-2.379, -4.674, 15.509], [-3.72, -2.002, 15.466], [-9.076, -7.383, 15.496], [-5.042, -4.109, 16.235], [-6.379, -1.472, 16.229], [-3.677, -6.824, 16.223], [-7.726, -3.601, 16.882], [-1.016, -0.95, 16.872], [-6.385, -6.279, 16.854], [-2.374, -3.056, 17.552], [-3.688, -0.399, 17.53], [-9.046, -5.739, 17.549], [-5.022, -2.508, 18.304], [-10.358, -7.869, 18.295], [-3.688, -5.179, 18.286], [-7.71, -1.983, 18.962], [-5.028, -7.343, 18.916], [-6.385, -4.649, 18.932], [-2.364, -1.451, 19.621], [-7.69, -6.809, 19.599], [-9.063, -4.106, 19.63], [-4.995, -0.896, 20.387], [-10.353, -6.239, 20.349], [-3.695, -3.543, 20.409]]}, "structure_relaxed_in_r2scan": {"lattice_angstrom": [[-8.019, 0.0, 0.0], [-4.01, -8.019, 0.0], [2.217, -0.742, 36.017]], "species": ["Mg", "Mg", "Mg", "Rh", "Rh", "Rh", "Mg", "Mg", "Mg", "Rh", "Rh", "Rh", "As", "Mg", "Mg", "As", "As", "Ga", "As", "Ga", "Ga", "Ga", "As", "As", "As", "As", "Ga", "Ga", "Ga", "Ga", "As", "As", "As", "As", "Ga", "Ga", "Ga", "Ga", "As", "As", "As", "As", "Ga", "Ga", "Ga", "Ga", "As", "As", "As", "As", "Ga", "Ga", "Ga", "Ga", "As", "As", "As", "As", "Ga", "Ga", "Ga", "Ga", "As", "As", "As", "As", "Ga", "Ga", "Ga", "Ga", "As", "As", "As", "As", "Ga", "Ga", "Ga", "Mg", "Ga", "As", "As", "Rh", "Rh", "Rh", "Mg", "Mg", "As", "Rh", "Rh", "Rh", "Mg", "Mg", "Mg", "Rh", "Rh", "Rh", "Mg", "Mg", "Mg", "Rh", "Rh", "Rh", "Mg", "Mg", "Mg", "Rh", "Rh", "Rh", "Mg", "Mg", "Mg", "Rh", "Rh", "Rh", "Mg", "Mg", "Mg", "Rh", "Rh", "Rh"], "cartesian_positions_angstrom": [[-7.184, -4.957, -15.102], [-5.87, -7.624, -15.021], [-8.545, -2.27, -14.993], [-9.835, -4.473, -14.344], [-3.203, -1.731, -14.269], [-8.514, -7.082, -14.28], [-11.2, -6.516, -13.641], [-4.552, -3.876, -13.618], [-5.904, -1.206, -13.504], [-5.912, -5.986, -12.873], [-7.381, -3.476, -12.78], [-0.51, -0.578, -12.772], [-8.689, -5.572, -12.437], [-1.907, -2.977, -12.339], [-3.18, -0.048, -12.189], [-4.116, -2.252, -11.172], [-4.441, -6.814, -11.143], [-5.891, -4.397, -11.022], [-7.892, -1.968, -10.948], [-10.145, -6.038, -10.243], [-2.033, -1.971, -9.584], [-5.951, -1.798, -9.472], [-6.029, -7.785, -8.619], [-10.052, -4.142, -8.538], [-5.996, -4.046, -8.543], [-9.951, -7.732, -8.388], [-4.084, -7.998, -7.135], [-8.04, -4.066, -7.121], [-3.996, -4.064, -7.083], [-7.898, -7.995, -7.053], [-4.022, -6.039, -5.647], [-8.001, -6.011, -5.633], [-8.018, -2.015, -5.72], [-4.011, -2.024, -5.684], [-6.015, -2.005, -4.253], [-2.005, -2.005, -4.253], [-6.015, -6.015, -4.253], [-10.024, -6.015, -4.253], [-6.015, 0.0, -2.835], [-2.005, 0.0, -2.835], [-6.015, -4.01, -2.835], [-2.005, -4.01, -2.835], [-4.01, -4.01, -1.418], [-8.019, -4.01, -1.418], [0.0, 0.0, -1.418], [-4.01, 0.0, -1.418], [-4.01, -2.005, 0.0], [-8.019, -2.005, 0.0], [-4.01, -6.015, 0.0], [-8.019, -6.015, 0.0], [-10.024, -6.015, 1.418], [-6.015, -6.015, 1.418], [-6.015, -2.005, 1.418], [-2.005, -2.005, 1.418], [-2.005, -4.01, 2.835], [-6.015, -4.01, 2.835], [-6.015, 0.0, 2.835], [-2.005, 0.0, 2.835], [-8.019, -8.019, 4.253], [-4.01, -8.019, 4.253], [-4.01, -4.01, 4.253], [-8.019, -4.01, 4.253], [-8.062, -6.035, 5.68], [-3.973, -6.022, 5.684], [-4.028, -2.004, 5.663], [-7.992, -1.981, 5.661], [-1.996, -2.01, 7.022], [-6.017, -6.118, 7.016], [-6.013, -1.929, 7.131], [-10.03, -6.043, 7.2], [-6.044, -4.062, 8.335], [-2.183, -0.071, 8.476], [-9.817, -3.954, 8.529], [-10.136, -7.985, 8.724], [-3.983, -3.87, 9.574], [-0.342, -0.578, 9.921], [-7.759, -3.704, 10.058], [-3.96, 0.004, 10.35], [-10.553, -7.813, 11.536], [-5.088, -2.546, 11.494], [-3.857, -5.294, 11.561], [-7.562, -2.043, 11.827], [-6.309, -4.72, 12.046], [-5.008, -7.337, 12.053], [-9.008, -4.177, 12.64], [-2.218, -1.57, 12.649], [-7.362, -6.768, 12.896], [-4.829, -0.702, 13.042], [-10.418, -6.204, 13.32], [-3.763, -3.587, 13.284], [-7.713, -0.412, 14.154], [-6.369, -3.055, 14.159], [-4.994, -5.727, 14.27], [-7.773, -5.252, 14.729], [-6.387, -7.923, 14.746], [-9.053, -2.58, 14.758], [-2.4, -4.673, 15.517], [-3.741, -2.007, 15.473], [-9.092, -7.371, 15.513], [-5.054, -4.111, 16.25], [-6.396, -1.468, 16.221], [-3.695, -6.826, 16.223], [-7.734, -3.601, 16.888], [-1.023, -0.954, 16.879], [-6.388, -6.279, 16.872], [-2.389, -3.055, 17.554], [-3.692, -0.4, 17.534], [-9.048, -5.731, 17.558], [-5.024, -2.502, 18.303], [-10.357, -7.867, 18.286], [-3.686, -5.183, 18.289], [-7.703, -1.984, 18.967], [-5.018, -7.35, 18.916], [-6.385, -4.636, 18.939], [-2.349, -1.447, 19.624], [-7.67, -6.802, 19.588], [-9.05, -4.102, 19.627], [-4.985, -0.884, 20.376], [-10.331, -6.235, 20.339], [-3.673, -3.54, 20.4]]}}], "notes_on_the_results": {"notes": ["in cells 1, 3 and 4 the two interfaces together are rich in the semiconductor's anions, as the search could choose among a face's endings and add atoms; a real contact with fewer to draw on could have another barrier", "in 3 of its 4 cells the two crystals have mixed, so the interface isn't abrupt: the barrier there is that of the mixed layer found, and not of the contact's own crystal and face, and the interface energy includes the heat of that reaction, as far as this thin cell and short search let it go", "the search could add or remove atoms at the chemical potentials given, as if from a reservoir, and the interface energy includes what that gained; had the two crystals been their only source, with pure elements left over, the same cells would give 0.71 J/m², or less if those elements reacted in turn", "the calculated gap is 0.2 to 0.4 eV narrower than the measured one"]}, "run_times": ["structure search with the learned potential PET-MAD, 4 runs (120 to 170 atoms): 388 to 617 s each on 16 vCPUs (AMD EPYC, Intel Xeon).", "r²SCAN relaxation in our DFT code, 4 runs (120 to 170 atoms): 113 to 239 s each on 16 vCPUs (AMD EPYC).", "r²SCAN single point in our DFT code (170 atoms): 456 s on 60 vCPUs (AMD EPYC).", "r²SCAN single point in our DFT code, 2 runs (120 to 140 atoms): 229 to 272 s each on 16 vCPUs (AMD EPYC).", "r²SCAN single point in our DFT code (164 atoms): 208 s on 60 vCPUs (AMD EPYC)."]}